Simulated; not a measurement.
{"formula": "AgInS2", "space_group": "R-3m", "property": "refractive index and optical absorption", "method": {"name": "r²SCAN by independent particles, moved to HSE06's gap, without excitons, local fields, phonons or spin–orbit coupling", "program": "dft", "known_error": "In our tests on 54 crystals with direct gaps over 1.2 eV, it missed the refractive index measured below the gap by 3% on average, while Abbe numbers were about a quarter too high, and absorption near the edge was often only half the measured."}, "notes": ["The onsets share the error of HSE06's gap. In our tests on 80 compounds of Cu or Ag, HSE06 missed the measured gap by 0.35 eV on average, and was usually too narrow.", "Coordinates of k are in the reciprocal axes of the conventional cell.", "The remaining notes are on the crystal's structure and ground state.", "The measured crystal that matches it was made under high pressure, and may be only metastable at normal pressure.", "A real form can lie above another if it is made at high pressure or temperature. DFT can also misrank two forms, as r²SCAN puts rutile above anatase, and hcp Co above bcc.", "r²SCAN puts Cu's and Ag's filled d levels too high, so such a compound's gap is typically 0.6 to 1.1 eV too narrow, and can close."], "caution": "Some of these results are doubtful; see the notes after them.", "structure": {"cell": {"a": 3.787, "c": 19.266}, "sites": [["Ag", "3a", 0, 0, 0], ["In", "3b", 0, 0, 0.5], ["S", "6c", 0, 0, 0.2442]], "relaxed_in": "r²SCAN", "starting_structure": "a calculated one from the Materials Project"}, "values": {"refractive_index_at_long_wavelengths": 2.95, "electronic_permittivity": 8.7, "refractive_index_at_589_nm": 3.12, "refractive_index_at_589_nm_by_polarisation": {"across c": 3.13, "along c": 3.1}, "birefringence_at_long_wavelengths": 0.034, "birefringence_at_589_nm": 0.027, "abbe_number": null, "onset_of_direct_absorption_at_1_per_μm_eV": 0.96, "onset_above_band_gap_eV": 0.05, "onset_of_direct_absorption_at_10_per_μm_eV": 3.26, "direct_absorption_at_589_nm_per_μm": 1.8, "efficiency_of_an_ideal_solar_cell_0.5_μm_thick_by_direct_absorption_percent": 24.8}, "measured": ["Measured on AgInS2 (chalcopyrite, I-42d): refractive index 2.5."], "ground_state": {"method": "r²SCAN", "program": "dft", "energy_above_hull_meV_per_atom": 44, "magnetic_order": "none"}, "notes_on_the_results": {"notes": ["Every transition is moved up by 0.47 eV, which makes the least direct gap 0.91 eV, as in HSE06. That is also its band gap.", "The transition across r²SCAN's least direct gap, at the zone-boundary point k = (0, 0.5, 1), is forbidden or nearly so: its Kane energy 2|p|²/m is under 0.01 eV. The first transition at that point whose mean Kane energy is 1 eV or more lies 2.89 eV higher.", "The polarisations' onsets lie close together: their spread, from where one reaches 1 per μm to where all do, is 0.03 eV.", "Up to 8 eV, the mean ε₂, smoothed, has peaks of 1.0 at 1.2 eV, 16 at 4.1 eV and 16 at 5.1 eV.", "Light of 589 nm lies above the direct gap, so the index there is the real part of a complex one, which we haven't tested and which can change fast with the wavelength. The mean index rises by 0.2286 from 656 to 486 nm, for an Abbe number of 9.3, which doesn't count, since the crystal absorbs at or near those wavelengths.", "Sunlight (AM1.5G) offers 52.1 mA/cm² above the band gap of 0.91 eV, of which a film 500 nm thick on a mirror, with no reflection at its front, absorbs 43.8. With only the radiative loss of a perfect absorber with that gap, a film's efficiency would be 24.8%. That is as uncertain as the absorption near the edge.", "The shift exceeds the gap that it corrects, so the strength of the absorption near the edge is uncertain.", "The remaining notes are on the crystal's structure and ground state.", "The crystal lies 44 meV per atom above another structure of this formula, a measured one (COD 1509402) in space group I-42d."]}, "run_times": {"this_property": ["HSE06 single point with band energies (4 atoms, 196 k-points, bands at 2 k-points): 24 s on 16 vCPUs (AMD EPYC).", "HSE06 single point (4 atoms, 196 k-points): 13 s on 16 vCPUs (AMD EPYC).", "r²SCAN single point with independent-particle optics, 2 runs (4 atoms, 500 k-points): 6 s (1 k-point for the optics, 6 empty bands) and 3.1 min (17 empty bands) on 4 vCPUs (AMD EPYC).", "Together these used 23 vCPU-minutes."]}}